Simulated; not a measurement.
{"formula": "C32H28CaO14PbS4", "space_group": "C2/m", "property": "spin–orbit splittings at the band edges", "method": {"name": "r²SCAN with spin–orbit coupling", "program": "dft", "known_error": "In our tests on 11 semiconductors with no atom heavier than tellurium, r²SCAN's split-off energies were typically 5% under the measured ones (in Carrier and Wei, arXiv:cond-mat/0403409), while its gaps are usually too narrow, and its spin splittings have had only one test against measurement (Sakano et al., arXiv:1205.3005)."}, "notes": ["The bands, and so the gap, were made self-consistent with spin–orbit coupling, with no atom moved.", "The crystal has an inversion, which with time reversal keeps every level twofold, so no band's spins are split.", "Coordinates of k are in the reciprocal axes of the conventional cell.", "The remaining notes are on the crystal's structure and ground state.", "The gap in r²SCAN+rVV10 is typically 20 to 30% too narrow, by our tests."], "values": {"r²SCAN_gap_without_the_coupling_eV": 2.64, "r²SCAN_gap_with_the_coupling_eV": 2.62, "valence_top_at": "near k = (0.5, 0.17, −0.5)", "conduction_bottom_at": "Γ", "valence_spin_splitting_meV": 0, "valence_spin_splitting_coefficient_α_eV_Å": 0, "conduction_spin_splitting_meV": 0, "conduction_spin_splitting_coefficient_α_eV_Å": 0}, "structure": {"cell": {"a": 11.101, "b": 23.36, "c": 8.164, "beta": 128.5}, "sites": [["Ca", "2a", 0, 0, 0], ["Pb", "2c", 0, 0, 0.5], ["H", "8j", 0.042, 0.4426, 0.184], ["H", "8j", -0.0078, 0.2604, 0.8326], ["H", "8j", -0.0279, 0.4472, 0.3321], ["H", "8j", 0.1178, 0.1252, 0.1384], ["H", "8j", 0.1356, 0.4026, 0.4187], ["H", "8j", 0.1379, 0.3393, 0.0989], ["H", "8j", 0.245, 0.2966, 0.6063], ["C", "8j", 0.073, 0.442, 0.3395], ["C", "8j", 0.0783, 0.2857, 0.8423], ["C", "8j", 0.1119, 0.2745, 0.7074], ["C", "8j", 0.1547, 0.0896, 0.8521], ["C", "8j", 0.1581, 0.3293, 0.9881], ["C", "8j", 0.2009, 0.1504, 0.1412], ["C", "8j", 0.2216, 0.3057, 0.7142], ["C", "8j", 0.2329, 0.1383, 1.0043], ["O", "4i", 0.2621, 0, 0.3033], ["O", "8j", 0.0424, 0.0652, 0.829], ["O", "8j", 0.0977, 0.1939, 0.4704], ["O", "8j", 0.2048, 0.0751, 0.757], ["S", "4h", 0, 0.2249, 0.5], ["S", "4i", 0.2969, 0, 0.5154]], "relaxed_in": "r²SCAN+rVV10", "starting_structure": "a measured one from the Crystallography Open Database"}, "ground_state": {"method": "r²SCAN+rVV10", "program": "dft", "energy_above_hull_meV_per_atom": 217, "magnetic_order": "none"}, "notes_on_the_results": {"notes": ["Without the coupling, neither edge is a threefold level that lies clear of the other bands, so no split-off energy is given."]}, "run_times": {"this_property": ["r²SCAN single point, 2 runs (80 atoms): 11 s (12 k-points) and 21 s (63 k-points) on 16 vCPUs (AMD EPYC).", "r²SCAN single point with band energies, 3 runs (80 atoms, 12 k-points): from 22 s (bands at 15 k-points) to 28 s (bands at 44 k-points) on 16 vCPUs (AMD EPYC), summing to 78 s.", "r²SCAN+SOC single point with band energies (80 atoms, 12 k-points, with a search for the band edges over many further k-points): 54 s on 16 vCPUs (AMD EPYC).", "Together these used 44 vCPU-minutes."]}}